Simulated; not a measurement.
{"formula": "Ti2IrZn", "space_group": "Cmcm", "property": "magnetic moments under pressure", "method": {"name": "r²SCAN, from cells of slightly less and more volume with the shape and atoms relaxed, at 0 K", "program": "dft", "known_error": "In our tests of r²SCAN on three strongly magnetic metals, the net moment's fall with pressure was within 12% of the measured one in two of them, but three times too small in YFe₂, and in 29 crystals whose d ln m/d ln V was 1 or more, another meta-GGA found no magnetic order in half, and typically differed by a factor of two in the rest."}, "notes": ["The values leave out spin–orbit coupling."], "caution": "Some of these results are doubtful; see the notes after them.", "structure": {"cell": {"a": 6.444, "b": 8.634, "c": 4.297}, "sites": [["Ti", "8g", 0.2534, 0.1189, 0.25], ["Ir", "4c", 0, 0.8705, 0.25], ["Zn", "4c", 0, 0.363, 0.25]], "relaxed_in": "r²SCAN", "starting_structure": "a calculated one from the Alexandria database"}, "values": {"log_moment_slope_with_log_volume": 14.1, "hydrostatic_bulk_modulus_GPa": 171}, "ground_state": {"method": "r²SCAN", "program": "dft", "energy_above_hull_meV_per_atom": 49, "magnetic_order": "antiferromagnetic", "kind_of_order_is_decided_in_this_method": false}, "notes_on_the_results": {"notes": ["With 2% less and more volume (steps of 0.02 in ln V), and the shape and atoms relaxed, in the same magnetic order, the pressure changes by +3.57 and −3.26 GPa, which is a bulk modulus of 171 GPa. Each 1% of volume changes a by 0.64%, b by 0.19% and c by 0.16%.", "The integral of the spin density's size, which is 0.13 μB per atom, changes by −34.20% when squeezed and by +22.13% when stretched, so d ln m/d ln V is 14.08.", "A small strain leads to a lower energy, so the structure may be unstable, and these results are for it with its symmetry kept.", "The remaining notes are on the crystal's structure and ground state.", "The magnetic order is undecided, since the lowest states are too close to rank with confidence. DFT often gives a metal weak moments that the real one lacks, so this one's may not be real."]}, "run_times": {"this_property": ["r²SCAN relaxation in a fixed cell, 8 runs (16 atoms, 360 k-points, spin-polarised): from 98 s (2 steps) to 4.2 min (5 steps) on 16 vCPUs (Intel Xeon), summing to 22 min."]}}